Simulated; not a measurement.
{"formula": "Sr3Au4", "space_group": "R-3", "property": "relaxed structure and formation energy", "method": {"name": "r²SCAN", "program": "our DFT code", "known_error": "On alloys and other crystals with few anions or none in our tests, it missed measured formation enthalpies by 0.05 eV per atom and volumes by 1.5% on average. Its competing phases and elements may have used any of our builds. Put on one zero, their energies agreed within 0.13 meV per atom in nine of ten, but about one magnetic run in fifty ended in another state."}, "notes": ["A learned potential took the relaxation's first steps, and DFT finished it. No distortion of lower symmetry was looked for, except any that an order of spins or orbitals brings, so the crystal may be unstable against one.", "The values with spin–orbit coupling rest on a further run, with no atom moved. All the others leave it out. In our tests on six compounds, our DFT code and VASP differed by 0.01 eV per atom on average in the coupling's effect on the formation energy.", "The hull is built from a list of measured and predicted phases of these elements, in the same method. Most of those were relaxed by a learned potential and then loosely by DFT, which in a few left the potential's cell as it was.", "In our tests the cohesive energies of 22 transition metals missed by 0.4 eV per atom on average, and a compound carries its elements' errors in proportion.", "The states at the Fermi level are averaged over about 0.1 eV.", "A label such as Au1 counts that element's sites, in the structure's order.", "The formation energy is relative to fcc Sr (ferromagnetic in r²SCAN, unlike the real metal; the moments lower that metal by about 8 meV per Sr atom) and fcc Au."], "structure": {"cell": {"a": 14.413, "c": 6.269}, "sites": [["Sr", "18f", 0.045, 0.2075, 0.2396], ["Au", "3a", 0, 0, 0], ["Au", "3b", 0, 0, 0.5], ["Au", "18f", 0.052, 0.4428, 0.391]], "relaxed_in": "r²SCAN", "before_relaxation": {"source": "a guess, made by putting other elements into another crystal's structure, and relaxing or resizing it with learned potentials", "space_group": "R-3", "cell": {"a": 14.375, "c": 6.279}, "sites": [["Sr", "18f", 0.0448, 0.2088, 0.2373], ["Au", "3a", 0, 0, 0], ["Au", "3b", 0, 0, 0.5], ["Au", "18f", 0.0532, 0.4442, 0.3887]]}}, "values": {"formation_energy_eV_per_atom": -0.791, "energy_above_hull_meV_per_atom": 21, "cohesive_energy_eV_per_atom": 3.52, "band_gap_eV": 0.0, "states_at_fermi_level_per_eV_per_atom": 0.41, "unenhanced_sommerfeld_coefficient_mJ_per_K2_per_mol_of_atoms": 0.97, "density_g_per_cm3": 9.28, "volume_Å3_per_atom": 26.85, "magnetic_order": "none", "formation_energy_with_spin_orbit_eV_per_atom": -0.771, "band_gap_with_spin_orbit_eV": 0.0, "states_at_fermi_level_with_spin_orbit_per_eV_per_atom": 0.43, "dimensions_of_bonding": 3, "is_polar": false, "nearest_neighbours_Å": {"Au–Au": 3.05, "Sr–Au": 3.07}, "neighbours": {"Sr": "9 Au at 3.07 to 3.55 Å and 1 Sr at 3.76 Å", "Au1": "6 Sr at 3.11 Å and 2 Au at 3.13 Å", "Au2": "2 Au at 3.13 Å and 6 Sr at 3.18 Å", "Au3": "3 Au (1 at 3.05 and 2 at 3.16 Å) and 7 Sr at 3.07 to 3.55 Å"}, "lowest_mixture_of_other_formulas": [{"formula": "SrAu", "space_group": "P2_1/m", "share_of_atoms": 0.571, "formation_energy_eV_per_atom": -0.822, "structure_is_from": "the Materials Project"}, {"formula": "SrAu2", "space_group": "Imma", "share_of_atoms": 0.429, "formation_energy_eV_per_atom": -0.793, "structure_is_from": "the Materials Project"}], "energy_above_that_mixture_meV_per_atom": 18}, "notes_on_the_results": {"notes": ["The crystal lies 21 meV per atom above another structure of this formula, one built by analogy with a form of Sr₃Si₄, in space group Immm. That structure has a formation energy of −0.812 eV per atom and 28.1 Å³ per atom, and is listed with 7 atoms in its primitive cell. On its own mesh of k-points, that structure's gap is zero in r²SCAN.", "The relaxed crystal is itself among the listed phases, one built by analogy with a form of Ca₃Au₄.", "No lower state came from starting with parallel spins."]}, "run_times": {"relaxation_and_ground_state": ["The learned potential PET-MAD, first guess at the structure, which DFT may not use (14 atoms): 10 s on 4 vCPUs (Intel Xeon).", "Our DFT code, r²SCAN single point, 2 runs (14 atoms): 9 s (28 k-points, spin-polarised) and 23 s (112 k-points, light settings) on 4 vCPUs.", "Our DFT code, r²SCAN single point, 3 runs (14 atoms): from 5 s to 8 s (both of those: 112 k-points, spin-polarised, light settings) on 16 vCPUs, summing to 20 s.", "Our DFT code, r²SCAN relaxation (14 atoms, 112 k-points, 4 steps): 8 s on 16 vCPUs (Intel Xeon).", "Our DFT code, r²SCAN single point with band energies (14 atoms, 135 k-points, bands at 133 k-points): 29 s on 16 vCPUs (Intel Xeon).", "Our DFT code, r²SCAN single point with density of states (14 atoms, 56 k-points, 448-point k-mesh for the density of states): 8 s on 16 vCPUs (AMD EPYC).", "Our DFT code, r²SCAN+SOC single point with density of states (14 atoms, 56 k-points, 448-point k-mesh for the density of states): 30 s on 16 vCPUs (AMD EPYC).", "Together these used 28 vCPU-minutes."]}}